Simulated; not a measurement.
{"formula": "AlNbO4", "space_group": "C2/m", "property": "point defect", "of": {"defect": "Ti on Nb's site"}, "method": {"name": "HSE06 supercell at one k-point, with the atoms held where r²SCAN left them after a search in PBEsol, and corrected for its size", "program": "VASP 6.6.1, with our DFT code for the band gap and the permittivities, and pydefect 0.10.1 for the correction"}, "notes": ["Charges from +1 to −1 were calculated, in a supercell of 96 atoms whose images lie 10.0 Å apart. There, at one mean-value k-point, away from Γ, VASP relaxed ten defect structures with PBEsol, and then, with r²SCAN, the best at each charge that the defect held. A relaxation stops, often at its first step in the second functional, once it is predicted to gain under 4 meV more in the first or 8 meV in the second, and that gain is counted. One that runs out of steps may have up to 50 meV left. The size correction (after Kumagai and Oba) uses a static permittivity of 8.0 to 14.4 by axis.", "Where Ti has a partly filled d or f shell, its levels are less sure, since its structures and spins come from semilocal functionals, and a hybrid too can misplace such a shell.", "Each charge's spin was chosen at a k-point that splits degenerate levels, and in PBEsol unless another came close there, so a higher one may be the true one. Only the nearest neighbours are listed, so longer bonds may be left out.", "The remaining notes are on the crystal's structure and ground state.", "A crystal with this formula and space group has been made, but this one began from another, predicted structure, and needn't have the same arrangement of atoms.", "In a wide-gap oxide of Ti, V, Nb, Ta, Mo or W, the gap in r²SCAN is typically 0 to 15% below the measured edge of absorption, by our tests."], "caution": "Some of these results are doubtful; see the notes after them.", "structure": {"cell": {"a": 11.828, "b": 3.769, "c": 6.611, "beta": 105.91}, "sites": [["Al", "4i", 0.0994, 0, 0.1814], ["Nb", "4i", 0.1905, 0, 0.7521], ["O", "4i", 0.0624, 0, 0.8778], ["O", "4i", 0.1291, 0, 0.4748], ["O", "4i", 0.2659, 0, 0.1721], ["O", "4i", 0.3651, 0, 0.8056]], "relaxed_in": "r²SCAN", "starting_structure": "a calculated one from the Materials Project"}, "values": {"host_band_gap_eV": 4.67, "stable_charges": [1, 0, -1], "transition_levels": [{"charges": "+1/0", "above_valence_band_eV": 0.07, "below_conduction_band_eV": 4.6}, {"charges": "0/-1", "above_valence_band_eV": 1.47, "below_conduction_band_eV": 3.2}]}, "ground_state": {"method": "r²SCAN", "program": "our DFT code", "energy_above_hull_meV_per_atom": 51, "magnetic_order": "none"}, "notes_on_the_results": {"notes": ["VASP then ran HSE06 on three of the defect's structures and on the perfect cell, with the atoms held. Those are the states that were stable in r²SCAN or might become so, with any other spin that lay lowest in PBEsol but that neither of the two could hold, and the hybrid hasn't tested any other charge. The valence-band top is the perfect cell's highest level, moved by r²SCAN's step from its k-point to the true top, and the gap of 4.7 eV is HSE06's by our DFT code.", "As the Fermi level rises through the gap, the defect's charge goes from +1 to 0, then −1. (+1/0) lies 0.07 eV above the valence-band top and 4.60 eV below the conduction-band bottom. (0/−1) lies 1.47 eV above the valence-band top and 3.20 eV below the conduction-band bottom.", "Counting from the valence-band top, the study from r²SCAN's energies, in the same gap, has (0/−1) at 1.50 eV.", "At a charge of −1, it has 5 O at 1.73 to 1.99 Å, where Nb had 5 O at 1.78 to 2.00 Å. At a charge of 0, with one unpaired electron and 83% of the atoms' spin on one O, it has 4 O at 1.72 to 1.97 Å, where Nb had 5 O at 1.78 to 2.00 Å (of which 1 O is now 2.22 Å away). At a charge of +1, with two unpaired electrons and 57% of the atoms' spin on two O, it has 4 O at 1.74 to 1.96 Å, where Nb had 5 O at 1.78 to 2.00 Å (of which 1 O is now 2.22 Å away).", "At a charge of +1, HSE06 leaves a force of 1.6 eV/Å, net of any in the perfect cell, on an atom, so that state might gain up to some tenths of an eV by relaxing.", "The level (+1/0) lies so near the valence-band top that the charge +1 may not be stable. In the study in r²SCAN, the last hole at a charge of +1 is bound hardly more deeply, if at all, than one that traps itself in the perfect crystal, which gains 0.95 eV with its self-interaction avoided. So it may belong or pass to the host, and that charge may not be stable. In such a compound of Nb, HSE06's gap may be too wide as well as too narrow, and the levels' depths err with it.", "The remaining notes are on the crystal's structure and ground state.", "The crystal lies 51 meV per atom above another structure of this formula, one from the Materials Project in space group C2/m too but with its atoms arranged differently."], "on_the_method": {"known_error": "Only two deep acceptors' levels were checked, which were 0.06 and 0.13 eV deeper than measured."}}, "run_times": {"this_property": ["Our DFT code, r²SCAN single point (12 atoms, 72 k-points): 9 s on 4 vCPUs (AMD EPYC).", "Our DFT code, HSE06 single point with band energies (12 atoms, 36 k-points, bands at 4 k-points): 29 s on 16 vCPUs (AMD EPYC).", "Our DFT code, r²SCAN single point with band energies (12 atoms, 128 k-points, bands at 4 k-points): 12 s on 4 vCPUs (AMD EPYC).", "Our DFT code, r²SCAN DFPT Γ-point phonons, permittivity and Born charges with their ground state (12 atoms, 72 k-points, further k-points of its own for the field's response): 18 s on 16 vCPUs (AMD EPYC).", "pydefect, finite-size charge corrections, 12 runs: 2 to 4 s each on 4 vCPUs, summing to 28 s.", "Its runs, timed or not, include those on the perfect crystal, and the semilocal search for the defect's structures."]}}